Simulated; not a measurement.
{"formula": "Y3Pt2Ga7", "space_group": "Cmmm", "property": "relaxed structure and formation energy", "method": {"name": "r²SCAN", "program": "dft", "known_error": "On alloys and other crystals with few anions or none in our tests, it missed measured formation enthalpies by 0.05 eV per atom and volumes by 1.5% on average. Its competing phases and elements may have used any of our builds. Put on one zero, their energies agreed within 0.13 meV per atom in nine of ten, but about one magnetic run in fifty ended in another state."}, "notes": ["A learned potential took the relaxation's first steps, and DFT finished it. No distortion of lower symmetry was looked for, except any that an order of spins or orbitals brings, so the crystal may be unstable against one.", "The values with spin–orbit coupling rest on a further run, with no atom moved. All the others leave it out.", "The hull is built from a list of measured and predicted phases of these elements, in the same method. Most of those were relaxed by a learned potential and then loosely by DFT, which in a few left the potential's cell as it was.", "In our tests the cohesive energies of 22 transition metals missed by 0.4 eV per atom on average, and a compound carries its elements' errors in proportion.", "The states at the Fermi level are averaged over about 0.1 eV.", "A label such as Y1 counts that element's sites, in the structure's order.", "The formation energy is relative to hcp Y (ferromagnetic in r²SCAN, unlike the real metal; the moments lower that metal by about 40 meV per Y atom), fcc Pt and α-Ga.", "Our list of phases has no other structure of this formula, so none was compared."], "structure": {"cell": {"a": 4.205, "b": 26.31, "c": 4.204}, "sites": [["Y", "2a", 0, 0, 0], ["Y", "4j", 0, 0.3184, 0.5], ["Pt", "4i", 0, 0.1319, 0], ["Ga", "2c", 0.5, 0, 0.5], ["Ga", "4i", 0, 0.2251, 0], ["Ga", "4i", 0, 0.4187, 0], ["Ga", "4j", 0, 0.0813, 0.5]], "relaxed_in": "r²SCAN", "before_relaxation": {"source": "a calculated one from the Alexandria database", "space_group": "Cmmm", "cell": {"a": 4.246, "b": 26.539, "c": 4.219}, "sites": [["Y", "2a", 0, 0, 0], ["Y", "4j", 0, 0.3193, 0.5], ["Pt", "4i", 0, 0.1324, 0], ["Ga", "2c", 0.5, 0, 0.5], ["Ga", "4i", 0, 0.2252, 0], ["Ga", "4i", 0, 0.4188, 0], ["Ga", "4j", 0, 0.0808, 0.5]]}}, "values": {"formation_energy_eV_per_atom": -0.85, "energy_above_hull_meV_per_atom": 32, "cohesive_energy_eV_per_atom": 4.48, "band_gap_eV": 0.0, "states_at_fermi_level_per_eV_per_atom": 0.36, "unenhanced_sommerfeld_coefficient_mJ_per_K2_per_mol_of_atoms": 0.85, "density_g_per_cm3": 8.18, "volume_Å3_per_atom": 19.38, "magnetic_order": "none", "formation_energy_with_spin_orbit_eV_per_atom": -0.845, "band_gap_with_spin_orbit_eV": 0.0, "states_at_fermi_level_with_spin_orbit_per_eV_per_atom": 0.36, "dimensions_of_bonding": 3, "is_polar": false, "nearest_neighbours_Å": {"Pt–Ga": 2.45, "Y–Ga": 2.97}, "neighbours": {"Y1": "12 Ga (4 at 2.97 and 8 at 3.00 Å) [cuboctahedron]", "Y2": "10 Ga (4 at 3.19, 2 at 3.23 and 4 at 3.37 Å) and 4 Pt at 3.25 Å", "Pt": "5 Ga (1 at 2.45 and 4 at 2.49 Å) and 4 Y at 3.25 Å", "Ga1": "4 Y at 2.97 Å and 8 Ga at 3.00 Å [cuboctahedron]", "Ga2": "1 Pt at 2.45 Å, 2 Ga at 2.48 Å and 6 Y (4 at 3.19 and 2 at 3.23 Å)", "Ga3 and Ga4": "2 Pt at 2.49 Å (115° apart), 6 Ga at 2.97 to 3.00 Å and 4 Y (2 at 3.00 and 2 at 3.37 Å) [distorted cuboctahedron]"}, "lowest_mixture_of_other_formulas": [{"formula": "YGa2", "space_group": "P6/mmm", "share_of_atoms": 0.375, "formation_energy_eV_per_atom": -0.773, "structure_is_from": "the Materials Project"}, {"formula": "YPtGa2", "space_group": "Cmcm", "share_of_atoms": 0.333, "formation_energy_eV_per_atom": -1.015, "structure_is_by_analogy": true}, {"formula": "YPt2Ga4", "space_group": "Pnma", "share_of_atoms": 0.292, "formation_energy_eV_per_atom": -0.869, "structure_is_from": "Alexandria"}], "energy_above_that_mixture_meV_per_atom": 32}, "notes_on_the_results": {"notes": ["No lower state came from starting with parallel or opposed spins."]}, "run_times": {"relaxation_and_ground_state": ["The learned potential PET-MAD, first guess at the structure, which DFT may not use (12 atoms): 9 s on 4 vCPUs (Intel Xeon).", "r²SCAN single point, 6 runs (12 atoms): from 15 s (42 k-points, spin-polarised) to 19 s (288 k-points, light settings) on 4 vCPUs (AMD EPYC), summing to 99 s.", "r²SCAN single point, 9 runs: from 7 s (12 atoms, 243 k-points, spin-polarised, light settings) to 33 s (24 atoms, 144 k-points, spin-polarised, light settings) on 16 vCPUs (AMD EPYC), summing to 2.7 min.", "r²SCAN relaxation, 2 runs (12 atoms): 11 s (168 k-points, 6 steps) and 17 s (480 k-points, 4 steps) on 16 vCPUs (AMD EPYC).", "r²SCAN single point with band energies (12 atoms, 196 k-points, bands at 179 k-points): 18 s on 16 vCPUs (AMD EPYC).", "r²SCAN single point with density of states (12 atoms, 100 k-points, 800-point k-mesh for the density of states): 12 s on 16 vCPUs (AMD EPYC).", "r²SCAN+SOC single point with density of states (12 atoms, 100 k-points, 800-point k-mesh for the density of states): 38 s on 16 vCPUs (AMD EPYC).", "Together these used 77 vCPU-minutes."]}}